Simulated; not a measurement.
{"formula": "Ca2BN2F", "space_group": "Pnma", "property": "spin–orbit splittings at the band edges", "method": {"name": "r²SCAN with spin–orbit coupling", "program": "dft", "known_error": "In our tests on 11 semiconductors with no atom heavier than tellurium, r²SCAN's split-off energies were typically 5% under the measured ones (in Carrier and Wei, arXiv:cond-mat/0403409), while its gaps are usually too narrow, and its spin splittings have had only one test against measurement (Sakano et al., arXiv:1205.3005)."}, "notes": ["The bands, and so the gap, were made self-consistent with spin–orbit coupling, with no atom moved.", "The crystal has an inversion, which with time reversal keeps every level twofold, so no band's spins are split.", "The remaining notes are on the crystal's structure and ground state.", "The gap in r²SCAN is typically 20 to 30% too narrow, by our tests."], "structure": {"cell": {"a": 9.153, "b": 3.649, "c": 9.946}, "sites": [["Ca", "4c", 0.0255, 0.25, 0.1568], ["Ca", "4c", 0.1755, 0.25, 0.526], ["B", "4c", 0.2355, 0.25, 0.8245], ["N", "4c", 0.1533, 0.25, 0.9368], ["N", "4c", 0.3216, 0.25, 0.7178], ["F", "4c", 0.4592, 0.25, 0.105]], "relaxed_in": "r²SCAN", "starting_structure": "a calculated one from the Materials Project"}, "values": {"r²SCAN_gap_without_the_coupling_eV": 3.44, "r²SCAN_gap_with_the_coupling_eV": 3.44, "valence_top_at": "Γ", "conduction_bottom_at": "Γ", "valence_spin_splitting_meV": 0, "valence_spin_splitting_coefficient_α_eV_Å": 0, "conduction_spin_splitting_meV": 0, "conduction_spin_splitting_coefficient_α_eV_Å": 0}, "ground_state": {"method": "r²SCAN", "program": "dft", "energy_above_hull_meV_per_atom": 0, "magnetic_order": "none"}, "notes_on_the_results": {"notes": ["Without the coupling, neither edge is a threefold level that lies clear of the other bands, so no split-off energy is given."]}, "run_times": {"this_property": ["r²SCAN+SOC single point with band energies (24 atoms, 32 k-points, with a search for the band edges): 9.7 min on 16 vCPUs (AMD EPYC)."]}}